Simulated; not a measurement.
{"formula": "AgZn3InS5", "space_group": "P1", "property": "point defect", "of": {"defect": "Li on Zn's site", "site": ["Zn", "1a", 0.4966, 0.3366, 0.0077]}, "method": {"name": "r²SCAN supercell at one k-point, searched from several starting structures in PBEsol, corrected for its size, and set against HSE06's band edges", "program": "VASP 6.6.1, with our DFT code for the band edges and the permittivity, and pydefect 0.10.1 for the correction", "known_error": "Twenty-four acceptors' levels were 0.26 eV from measured ones on average, and mostly too deep, and localised holes were up to 0.8 eV too deep; formation energies were 0.5 eV off for Schottky and Frenkel pairs, nearly all in halides, and a like calculation of neutral oxygen vacancies was 0.8 eV off."}, "notes": ["The remaining notes are on the crystal's structure and ground state.", "r²SCAN puts Cu's and Ag's filled d levels too high, so such a compound's gap is typically 0.6 to 1.1 eV too narrow, and can close."], "caution": "Some of these results are doubtful; see the notes after them.", "structure": {"cell": {"a": 6.433, "b": 6.788, "c": 10.397, "alpha": 70.84, "beta": 89.95, "gamma": 89.91}, "sites": [["Ag", "1a", 0, 0, 0], ["Ag", "1a", 0.498, 0.5224, 0.6046], ["Zn", "1a", 0.0013, 0.1942, 0.5921], ["Zn", "1a", 0.4951, 0.9396, 0.7926], ["Zn", "1a", 0.4966, 0.3366, 0.0077], ["Zn", "1a", 0.496, 0.1272, 0.4069], ["Zn", "1a", 0.9893, 0.3921, 0.2111], ["Zn", "1a", 0.9945, 0.8012, 0.4052], ["In", "1a", 0.4966, 0.7371, 0.1987], ["In", "1a", 0.9962, 0.603, 0.803], ["S", "1a", 0.3585, 0.8151, 0.3969], ["S", "1a", 0.3602, 0.1768, 0.5982], ["S", "1a", 0.3605, 0.3867, 0.2072], ["S", "1a", 0.3802, 0.6019, 0.8181], ["S", "1a", 0.3932, 0.0177, 0.9891], ["S", "1a", 0.8579, 0.9498, 0.785], ["S", "1a", 0.8591, 0.3456, 0.0143], ["S", "1a", 0.8622, 0.1266, 0.4004], ["S", "1a", 0.8807, 0.7168, 0.2165], ["S", "1a", 0.8926, 0.5239, 0.596]], "relaxed_in": "r²SCAN", "starting_structure": "a calculated one from the Materials Project"}, "values": {"host_band_gap_eV": 2.41, "stable_charges": [0, -1], "further_charges_may_be_stable": true, "transition_levels": [{"charges": "0/-1", "above_valence_band_eV": 0.26, "below_conduction_band_eV": 2.15}], "formation_energy_with_fermi_level_at_valence_band_top_eV": {"+1": 1.51, "0": 1.0, "-1": 1.26}, "formation_energy_with_fermi_level_in_mid_gap_eV": 0.06, "growth_for_these_energies": {"favours_the_defect": "most", "chemical_potentials_from_elements_at_0_K_eV": {"Li": -2.4, "Zn": -1.93}, "in_equilibrium_with": ["the phases into which the crystal would decompose, in its place", "solid ZnS from the Materials Project", "solid AgInS₂ from the Materials Project", "solid AgS₂ (structure by analogy)", "solid Ag₂S from the Materials Project", "solid LiInS₂ from the Materials Project"]}, "unpaired_electrons": {"0": 1, "-1": 0}}, "ground_state": {"method": "r²SCAN", "program": "our DFT code", "energy_above_hull_meV_per_atom": 15, "magnetic_order": "none"}, "notes_on_the_results": {"notes": ["Charges from +3 to −1 were calculated, in a supercell of 80 atoms whose images lie 12.2 Å apart. There, at one mean-value k-point, away from Γ, VASP relaxed 17 defect structures with PBEsol, and then, with r²SCAN, the best at each charge that the defect held. A relaxation stops, often at its first step in the second functional, once it is predicted to gain under 4 meV more in the first or 8 meV in the second, and that gain is counted. One that runs out of steps may have up to 50 meV left. The size correction (after Kumagai and Oba) uses a static permittivity of 8.7 to 9.1 by axis. Of three sites it is on the one that is lowest at a charge of −1, by 0.19 and 0.19 eV in PBEsol. Its other charges were started only there, and on another site its levels may differ. Of the six sites that Zn has, only three were calculated.", "Aligned by the mean electrostatic potential, HSE06's valence-band top lies 0.48 eV below r²SCAN's, and its conduction-band bottom 0.19 eV above r²SCAN's, whose gap is 1.74 eV with the supercell's settings. Unless it is said below, a deep level stays put while those edges move, so its depth changes by that edge's shift.", "At the level (0/−1) the hole is localised on and around one Ag (one with 4 S neighbours), though it is at the point of spreading. Its energy is taken from the orbital that it empties, in the distorted cell with that orbital filled, since r²SCAN would spread it out, and moves with the valence-band top from r²SCAN to HSE06. In our tests holes that spread this far over their neighbours came out 0.2 to 0.3 eV too deep in a cell of the usual size. So this acceptor may really be shallow. It isn't known whether the defect can turn positive, since no starting structure put a second hole into the first one's distortion.", "At a charge of −1, it has 4 S at 2.36 to 2.42 Å, where Zn had 4 S at 2.31 to 2.38 Å. At a charge of 0 the defect has the localised hole. 32% of its orbital is on one Ag, with 32% in all on two S nearby. The Ag's 4 bonds to S, of 2.53 to 2.59 Å, change by between −0.10 and +0.08 Å.", "At a charge of +1 it or the atoms near it can rearrange, but the best such structure that was found misses being stable by 0.51 eV where it comes nearest: it has 4 S at 2.28 to 2.38 Å, where Zn had 4 S at 2.31 to 2.38 Å, and lies 0.5 Å off the site, and one S atom has moved 1.1 Å off its site, and two S have formed a bond of 2.12 Å.", "These energies put the crystal 15 meV per atom above its competing phases of other formulas, which is within the functional's error, so it is taken as level with them, which narrows the chemical potentials' range or fixes them.", "The following capture's numbers are only for information, and aren't settled, since the carrier is loosely trapped, and in GaN such a one's emission came out 0.8 eV too low. At a charge of 0 the defect can capture an electron from the conduction-band bottom, which frees 2.15 eV. The atoms then move, by 3.1 amu^½ Å in mass-weighted distance, and give 0.38 eV to phonons, so the emission peaks at 1.77 eV. Of that relaxation, 0.08 eV is the correction for the cell's size, mostly for the ions' polarisation beyond it. The motion and its forces are only those within the cell. By the forces that set off that motion, the phonons' mean energy is 30 meV, and so the Huang–Rhys factor is 12. That makes the band 0.25 eV wide at half its height in the cold, and 0.35 eV at 300 K. The two states' parabolas cross 2.1 eV up, which is the classical barrier to capture without light. Any error in HSE06's gap passes into these energies.", "With the Fermi level less than 1.15 eV below the conduction-band bottom its energy is below zero, so it would form until it had pushed the Fermi level back.", "Only the nearest neighbours are listed, so longer bonds may be left out. HSE06 often makes so wide a gap too narrow, by a few tenths of an eV or, in the widest, by over 2 eV, so levels may lie further from one edge or both than is given, and one just inside the true gap may be missed. The edges' error also passes into the formation energies of charged states, and of those with a shallow or localised carrier."]}, "run_times": {"this_property": ["Our DFT code, r²SCAN single point (20 atoms, 24 k-points): 15 s on 4 vCPUs (AMD EPYC).", "Our DFT code, HSE06 single point (20 atoms, 24 k-points): 79 s on 32 vCPUs (AMD EPYC).", "Our DFT code, r²SCAN single point with band energies (20 atoms, 54 k-points, bands at 4 k-points): 31 s on 4 vCPUs (AMD EPYC).", "Our DFT code, r²SCAN DFPT Γ-point phonons, permittivity and Born charges with their ground state (20 atoms, 36 k-points, further k-points of its own for the field's response): 11 s on one H100 GPU.", "pydefect, finite-size charge corrections, 24 runs: 1 to 2 s each on 4 vCPUs (AMD EPYC), summing to 47 s.", "Its runs, timed or not, include those on the perfect crystal, and any on an element, but not those behind its hull of competing phases."]}}